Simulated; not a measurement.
{"formula": "C15H14F2N2Si", "space_group": "P-1", "property": "refractive index and optical absorption", "method": {"name": "r²SCAN+rVV10 by independent particles, moved to HSE06's gap, without excitons, local fields, phonons or spin–orbit coupling", "program": "dft", "known_error": "In our tests on three crystals of molecules or rare-gas atoms the refractive index was 6 to 9% too high, partly because their relaxed cells are denser than the measured ones."}, "notes": ["Local fields, which are strong in a molecule or a molecular ion, would lower the index most along its bonds, and can halve the birefringence.", "The onsets rest on HSE06's gap, which is too narrow in such crystals, and leave out excitons, which lower a real edge and so take back much of that error, or reverse it. In our two tests, that gap lay 0.3 and 0.4 eV above the measured edge of absorption."], "caution": "The crystal's structure or ground state is in some doubt; see the notes after the results.", "structure": {"cell": {"a": 7.034, "b": 9.514, "c": 10.282, "alpha": 75, "beta": 87.83, "gamma": 75.61}, "sites": [["N", "2i", 0.2105, 0.1278, 0.4514], ["N", "2i", 0.2622, 0.9868, 0.4942], ["H", "2i", 0.0889, 0.0654, 0.9066], ["H", "2i", 0.0988, 0.4125, 0.3286], ["H", "2i", 0.118, 0.528, 0.0879], ["H", "2i", 0.1789, 0.7924, 1.0134], ["H", "2i", 0.2533, 0.367, 0.9318], ["H", "2i", 0.3123, 0.6125, 0.8772], ["H", "2i", 0.2808, 0.4864, 0.6984], ["H", "2i", 0.3053, 0.4108, 0.4791], ["H", "2i", 0.3489, 0.7078, 0.6294], ["H", "2i", 0.3164, 0.7388, 0.2717], ["H", "2i", 0.3566, 0.9768, 0.2655], ["H", "2i", 0.3748, 0.0943, 0.0215], ["H", "2i", 0.4059, 0.5927, 0.1799], ["H", "2i", 0.4644, 0.237, 0.5576], ["Si", "2i", 0.1205, 0.2456, 0.6195], ["C", "2i", 0.1442, 0.9876, 0.8454], ["C", "2i", 0.1644, 0.0428, 0.708], ["C", "2i", 0.1613, 0.3428, 0.2622], ["C", "2i", 0.172, 0.4075, 0.1257], ["C", "2i", 0.1958, 0.8333, 0.9059], ["C", "2i", 0.227, 0.1873, 0.3125], ["C", "2i", 0.2388, 0.9378, 0.6332], ["C", "2i", 0.2472, 0.3182, 0.039], ["C", "2i", 0.2704, 0.732, 0.8294], ["C", "2i", 0.2921, 0.7838, 0.6919], ["C", "2i", 0.3049, 0.0969, 0.2254], ["C", "2i", 0.3146, 0.1631, 0.0897], ["C", "2i", 0.3405, 0.3251, 0.5752], ["C", "2i", 0.3942, 0.394, 0.6785], ["C", "2i", 0.435, 0.649, 0.2535], ["F", "2i", 0.0367, 0.3151, 0.747], ["F", "2i", 0.0728, 0.672, 0.4761]], "relaxed_in": "r²SCAN+rVV10", "starting_structure": "a measured one from the Crystallography Open Database"}, "values": {"refractive_index_at_long_wavelengths": 1.9, "electronic_permittivity": 3.59, "refractive_index_at_589_nm": 2.07, "refractive_index_at_589_nm_by_polarisation": {"at 7° from a": 1.63, "at 27° from b": 1.9, "at 36° from c": 2.58}, "birefringence_at_long_wavelengths": 0.619, "birefringence_at_589_nm": 0.948, "abbe_number": null, "onset_of_direct_absorption_at_1_per_μm_eV": 2.69, "onset_above_band_gap_eV": 0.04, "onset_of_direct_absorption_at_10_per_μm_eV": 2.89, "direct_absorption_at_589_nm_per_μm": 0, "efficiency_of_an_ideal_solar_cell_0.5_μm_thick_by_direct_absorption_percent": 9.0}, "ground_state": {"method": "r²SCAN+rVV10", "program": "dft", "energy_above_hull_meV_per_atom": 262, "magnetic_order": "none"}, "notes_on_the_results": {"notes": ["Every transition is moved up by 0.66 eV, which makes the least direct gap 2.65 eV, as in HSE06. That is also its band gap.", "The transition across r²SCAN+rVV10's least direct gap, at Γ, is forbidden or nearly so: its Kane energy 2|p|²/m is under 0.01 eV. The first transition at that point whose mean Kane energy is 1 eV or more lies 0.36 eV higher.", "Some polarisation reaches 1 per μm at 2.68 eV, and at 3.57 eV all of them do, a spread of 0.89 eV. The first polarisation lies at 19° from c and the last at 26° from a, 68° apart.", "Up to 10 eV, the mean ε₂, smoothed by 0.1 eV, has peaks of 6.3 at 3.0 eV, 1.0 at 4.0 eV, 0.95 at 4.9 eV and 4.5 at 6.1 eV.", "The mean index rises by 0.2828 from 656 to 486 nm, for an Abbe number of 3.8, which doesn't count, since the crystal absorbs at or near those wavelengths.", "Sunlight (AM1.5G) offers 4.5 mA/cm² above the band gap of 2.65 eV, of which a film 500 nm thick on a mirror, with no reflection at its front, absorbs 4.1. With only the radiative loss of a perfect absorber with that gap, a film's efficiency would be 9.0%.", "The remaining notes are on the crystal's structure and ground state.", "Its volume ends 6% smaller than in the measured structure from which it began. The calculation leaves out thermal and zero-point expansion.", "In our tests on crystals of molecules, so narrow a gap in r²SCAN+rVV10 was typically 25 to 40% narrower than HSE06's, which may itself be too narrow."]}, "run_times": {"this_property": ["HSE06 single point with band energies (68 atoms, 18 k-points, bands at 6 k-points): 25 s on 32 vCPUs (AMD EPYC).", "r²SCAN+rVV10 single point with independent-particle optics (68 atoms, 36 k-points, 261 bands, k·p interpolation between the k-points): 58 s on 16 vCPUs (Intel Xeon).", "r²SCAN+rVV10 single point with independent-particle optics (68 atoms, 36 k-points, 1 k-point for the optics, 87 empty bands): 47 s on 16 vCPUs (Intel Xeon).", "Together these used 41 vCPU-minutes."]}}